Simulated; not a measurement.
{"formula": "ScPuI4", "space_group": "P2/m", "property": "electric field gradients and quadrupole couplings", "method": {"name": "r²SCAN+rVV10", "program": "dft", "known_error": "In our tests on 74 crystals, none a known magnet or with a U, 83 quadrupole couplings lay typically 10% from the measured ones, but small ones can be far off, and in four salts with nearly degenerate d orbitals Fe's Mössbauer splittings were mostly 1.6 to 3 times too large."}, "notes": ["The gradients are for atoms at rest. Vzz is the tensor's principal value of largest size. A coupling is the size of eQVzz/h, for the isotope's tabulated quadrupole moment Q (Stone, IAEA, INDC(NDS)-0833, 2021). A site's number counts its element's sites in the structure's order.", "Spin–orbit coupling is left out, which can move the gradients at and beside Pu and I. In our tests it moved some heavy elements' by next to nothing, and Bi's in Bi₂Se₃ by over half.", "The gradients are those of the magnetic state, whose order, uneven filling of the orbitals or slight distortion can give a site a gradient or an asymmetry that the structure's symmetry forbids. Where it makes a site's atoms differ, the largest is given. An NQR line leaves out the hyperfine field of that order, which would split it.", "The remaining notes are on the crystal's structure and ground state.", "A partly filled 5f shell has several states in r²SCAN, and a calculation can end in one that is up to 0.1 eV per atom above the lowest, with another gap and another ranking of the magnetic orders. In our tests, r²SCAN's volumes for metals with moments on plutonium ran from 6% too small to 10% too large.", "The ground state's moments on plutonium are the spins alone, without the orbital moments that spin–orbit coupling brings. The real moments on plutonium, and their order, may be quite different, and in many such metals they vanish.", "DFT can miss strong correlation in the 5f bands of plutonium, so the real states at the Fermi level may be quite different.", "Without a U, r²SCAN+rVV10 can turn an insulating oxide or halide with moments into a metal.", "r²SCAN+rVV10 can give a metal moments that are too large, or that the real one lacks, and can choose the wrong order."], "caution": "Some of these results are doubtful; see the notes after them.", "values": {"sites": {"Sc": {"Vzz_1e21_V_per_m2": -1.6, "asymmetry": 0.71, "isotope": "45Sc", "quadrupole_coupling_size_MHz": 8.51, "highest_NQR_line_MHz": 1.73}, "Pu": {"Vzz_1e21_V_per_m2": null}, "I1": {"Vzz_1e21_V_per_m2": 8.78, "asymmetry": 0.29, "Vzz_axis": "towards a neighbouring Sc", "isotope": "127I", "quadrupole_coupling_size_MHz": 146, "highest_NQR_line_MHz": 43.1}, "I2": {"Vzz_1e21_V_per_m2": -9.14, "asymmetry": 0.06, "Vzz_axis": "towards a neighbouring Pu", "isotope": "127I", "quadrupole_coupling_size_MHz": 152, "highest_NQR_line_MHz": 45.6}}}, "structure": {"cell": {"a": 7.263, "b": 4.195, "c": 7.592, "beta": 107.51}, "sites": [["Sc", "1a", 0, 0, 0], ["Pu", "1e", 0.5, 0.5, 0], ["I", "2m", 0.2326, 0, 0.7338], ["I", "2n", 0.2301, 0.5, 0.2524]], "relaxed_in": "r²SCAN+rVV10", "starting_structure": "a calculated one from the Alexandria database"}, "ground_state": {"method": "r²SCAN+rVV10", "program": "dft", "energy_above_hull_meV_per_atom": 32, "magnetic_order": "antiferromagnetic", "kind_of_order_is_decided_in_this_method": false}, "notes_on_the_results": {"notes": ["In 10²¹ V/m², Vzz comes out as +6.64 (asymmetry 0.71) at Pu. That isn't given as a value, since the f shell may be partly filled, and this calculation can't be relied on for which of its orbitals are filled.", "By Löwdin's projections, I1's p orbital along the axis of Vzz holds 1.72 electrons, and the two across it 1.74 each on average; I2's p orbital along the axis of Vzz holds 1.77 electrons, and the two across it 1.75 each on average. These counts move charge from anions to cations, so they compare only between sites with like neighbours, and to about 0.03 electron. In our tests an imbalance of under 0.2 electron followed the gradient poorly.", "At Sc, a coarser mesh of k-points may change the gradient by up to a quarter, or by 0.04 × 10²¹ V/m² where it is small.", "The remaining notes are on the crystal's structure and ground state.", "The magnetic order is undecided, since the lowest states are too close to rank with confidence.", "Spin–orbit coupling takes the ground state's density of states at the Fermi level from 0.36 to 0.52 per eV per atom. So large a change may come from a sharp peak, and is then unreliable."]}, "run_times": {"this_property": ["r²SCAN+rVV10 single point with electric field gradients, 2 runs (12 atoms, spin-polarised): 6.5 min (432 k-points) and 20 min (216 k-points) on 16 vCPUs (Intel Xeon).", "r²SCAN+rVV10 single point (12 atoms, 224 k-points, spin-polarised): 4.0 min on 16 vCPUs (Intel Xeon).", "Together these used 8.2 vCPU-hours."]}}